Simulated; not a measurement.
{"formula": "ZnTa2O6", "space_group": "Imm2", "property": "orbital make-up of the electronic states", "method": {"name": "r²SCAN, with Löwdin's projections of the states", "program": "our DFT code", "known_error": "In our tests on 61 crystals, our DFT code and VASP agreed within 0.05 eV on a centre and 1 point on a share nine times in ten, but another choice of orbitals often changes a share by 10 to 60% of itself, and typically moves a centre by 0.1 eV, or by 0.3 for an early metal's d and 0.7 for a metal's p."}, "notes": ["Our DFT code projects the states on free atoms' orbitals, made orthogonal by Löwdin's method, and our own script averages over energy, so counts and shares are approximate.", "A shell's centre is the mean energy of the middle 80% of its filled states, over all its element's atoms, and its marks are the means around their 10% and 90% points. Its count includes its share of the bonds, so a formally empty shell has one too.", "What a shell has below the lowest energy that is counted, as in the 2s bands of N, O and F, is left out, so its count can be short.", "In our tests against measurement (in arXiv:1505.05245 and arXiv:2007.11150), r²SCAN put the d states of Zn and Cd 1.6 to 3.2 eV too high.", "Energies are from the valence-band top, and states are counted down to −12 eV, or −17 for Zn 3d. A shell may have gaps between its marks, so its centre is a mean and needn't be a level. Weight in a distant band can pull a mark far out, and the centre too.", "The shares of the highest filled and the lowest empty state are means over any states that are degenerate with them. Those within 0.3 eV can differ, since a flatter band nearby can outweigh that state.", "The rest of the states lies in shells that aren't named, such as most elements' outer s, or in no orbital, as between the atoms. Most metals' empty p shells aren't projected on, so their neighbours' counts and shares take in part of that weight.", "These states are calculated without spin–orbit coupling, which would split Ta 5d.", "The remaining notes are on the crystal's structure and ground state.", "In a wide-gap oxide of Ti, V, Nb, Ta, Mo or W, the gap in r²SCAN is typically 0 to 15% below the measured edge of absorption, by our tests."], "structure": {"cell": {"a": 5.625, "b": 7.483, "c": 5.152}, "sites": [["Zn", "2a", 0, 0, 0], ["Ta", "4d", 0, 0.2562, 0.4681], ["O", "2a", 0, 0, 0.6196], ["O", "2b", 0, 0.5, 0.352], ["O", "8e", 0.2277, 0.1842, 0.1815]], "relaxed_in": "r²SCAN", "starting_structure": "a calculated one from the Materials Project"}, "values": {"filled_shells": {"Zn 3d": {"electrons_per_atom": 9.9, "centre_eV": -4.61, "lower_mark_eV": -5.5, "upper_mark_eV": -2.5}, "Ta 5d": {"electrons_per_atom": 2.3, "centre_eV": -3.93, "lower_mark_eV": -5.7, "upper_mark_eV": -1.6}, "O 2p": {"electrons_per_atom": 5.0, "centre_eV": -2.59, "lower_mark_eV": -5.3, "upper_mark_eV": -0.6}}, "shares_within_0.3_eV_of_the_valence_band_top_percent": {"O 2p": 93, "Zn 3d": 5, "Ta 5d": 1, "the rest": 1}, "shares_within_0.3_eV_of_the_conduction_band_bottom_percent": {"Ta 5d": 94, "O 2p": 5, "the rest": 1}, "shares_of_the_highest_filled_state_percent": {"O 2p": 95, "Zn 3d": 4, "Ta 5d": 1, "the rest": 1}, "shares_of_the_lowest_empty_state_percent": {"Ta 5d": 99, "O 2p": 1}}, "ground_state": {"method": "r²SCAN", "program": "our DFT code", "energy_above_hull_meV_per_atom": 47, "magnetic_order": "none"}, "notes_on_the_results": {"notes": ["The remaining notes are on the crystal's structure and ground state.", "The crystal's relaxation began in space group Pmn2_1 with 18 atoms in the primitive cell, and ended within 0.03 Å of the higher symmetry of space group Imm2.", "The crystal lies 47 meV per atom above another structure of this formula, a measured one (COD 2002311) in space group Pbcn."]}, "run_times": {"this_property": ["Our DFT code, r²SCAN single point with density of states (9 atoms, 6×6×6 k-mesh, 13×13×13 k-mesh for the density of states): 20 s on 16 vCPUs (AMD EPYC)."]}}